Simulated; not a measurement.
{"formula": "BN", "space_group": "P6_3/mmc", "property": "point defect", "of": {"defect": "As on N's site"}, "method": {"name": "HSE06 supercell at one k-point, with the atoms relaxed from where r²SCAN+rVV10 left them after a search in PBEsol, and corrected for its size, with r²SCAN+rVV10's changes of energy in a larger supercell of 200 atoms", "program": "VASP 6.6.1, with our DFT code for the band gap and the permittivities, and pydefect 0.10.1 for the correction", "known_error": "This sort of defect wasn't checked systematically, but donors' levels deeper than 0.1 eV were 0.3 eV from measured ones on average, and anion vacancies' 0.5 eV; it binds localised holes less deeply than our study in r²SCAN, by up to 2 eV in the widest gaps; those tests had no larger supercell and no relaxation in the hybrid. This method failed a later check on impurities of many sorts, though it would have passed without the cases in Ge. It missed 11 of 52 measured levels, and we allowed at most a fifth. With each missed one put at a band edge, it was off by 17% of the gap on average, and a guess of mid-gap by 24%. That leaves out 54 more, which it hadn't settled or hadn't been run for. Of the 33 in hosts other than Ge it missed 2, and was off by 9%, against that guess's 24%."}, "notes": ["Charges from +2 to −2 were calculated, in a supercell of 96 atoms whose images lie 9.9 Å apart. There, at one mean-value k-point, away from Γ, VASP relaxed 14 defect structures with PBEsol, and then, with r²SCAN+rVV10, the best at each charge that the defect held. A relaxation stops, often at its first step in the second functional, once it is predicted to gain under 4 meV more in the first or 8 meV in the second, and that gain is counted. One that runs out of steps may have up to 50 meV left. The size correction (after Kumagai and Oba) uses a static permittivity of 3.2 to 6.3 by axis.", "An electron that might trap itself beside it wasn't sought. Only the nearest neighbours are listed, so longer bonds may be left out.", "The remaining notes are on the crystal's structure and ground state.", "The gap in r²SCAN+rVV10 is typically 20 to 30% too narrow, by our tests."], "caution": "Some of these results are doubtful; see the notes after them.", "structure": {"cell": {"a": 2.501, "c": 6.526}, "sites": [["B", "2c", "1/3", "2/3", 0.25], ["N", "2d", "1/3", "2/3", 0.75]], "relaxed_in": "r²SCAN+rVV10", "starting_structure": "a measured one from the Crystallography Open Database"}, "values": {"host_band_gap_eV": 5.52, "stable_charges": [1, 0, -1], "further_charges_may_be_stable": true, "transition_levels": [{"charges": "+1/0", "above_valence_band_eV": 0.59, "below_conduction_band_eV": 4.93}, {"charges": "0/-1", "above_valence_band_eV": 4.99, "below_conduction_band_eV": 0.53}], "capture_of_a_carrier": {"charge_before": 1, "captures": "electron", "zero_phonon_line_eV": 4.93, "relaxation_energy_eV": 0.58, "mean_phonon_energy_meV": null, "huang_rhys_factor": null, "classical_barrier_to_nonradiative_capture_eV": null, "emission_peak_if_radiative_eV": 4.35, "emission_width_at_300_K_eV": 0.59}}, "ground_state": {"method": "r²SCAN+rVV10", "program": "our DFT code", "energy_above_hull_meV_per_atom": 0, "magnetic_order": "none"}, "notes_on_the_results": {"notes": ["VASP then relaxed the perfect cell and six of the defect's structures in HSE06, on the same lattice but without dispersion forces. The perfect cell's atoms hardly moved. The valence-band top is the perfect cell's highest level, moved by r²SCAN's step from its k-point to the true top, and the gap of 5.5 eV is HSE06's by our DFT code.", "With r²SCAN+rVV10, VASP also relaxed the states that are stable or nearly so in a larger supercell, of 200 atoms whose images lie 12.5 Å apart, and corrected them likewise. That changed their energies by +0.13 eV at +2, −0.08 eV at +1, −0.12 eV at 0, −0.14 eV at −1 and −0.22 eV at −2. Left free in that cell, the defect and its images dragged whole layers along, by 0.4 Å at a charge of +2, as one defect in a large crystal couldn't. So that change is from a second relaxation, with the mean position of each layer's distant atoms held in its plane, which ended 0.41 eV higher. In a large crystal the layers' shear near the defect might regain part of that. In the first supercell the layers slid too, at a charge of +2, so the change there includes undoing that, and any structure that is described for such a charge has that slide. HSE06 wasn't run in that cell, and its energies at those charges are given the same changes.", "As the Fermi level rises through the gap, the defect's charge goes from +1 to 0, then −1. (+1/0) lies 0.59 eV above the valence-band top and 4.93 eV below the conduction-band bottom. (0/−1) lies 4.99 eV above the valence-band top and 0.53 eV below the conduction-band bottom.", "Counting from the valence-band top, the study from r²SCAN+rVV10's energies, in the same gap, has (+1/0) at 0.80 eV; (0/−1) at 4.94 eV. That study's energy at a charge of +1 isn't plain r²SCAN's, whose self-interaction tends to spread a carrier. The trapped hole's energy is taken from its orbital, as calculated in the same structure without that carrier.", "At a charge of 0, it has 3 B at 1.91 Å, where N had 3 B at 1.44 Å, and lies 1.1 Å off the site. At a charge of −1, with one unpaired electron and 54% of the atoms' spin on four B, it has 4 B at 1.92 to 2.22 Å, where N had 3 B at 1.44 Å, and lies 1.2 Å off the site. At a charge of +1, with one unpaired electron and 44% of the atoms' spin on one As, it has 3 B at 1.91 Å, where N had 3 B at 1.44 Å, and lies 1.1 Å off the site.", "At a charge of +2 it can rearrange, but the best such structure that was found misses being stable by 0.14 eV where it comes nearest: it has 3 B at 1.94 Å and 1 N at 1.98 Å, where N had 3 B at 1.44 Å, and lies 1.3 Å off the site.", "The defect's own relaxation in HSE06 gained 0.02 eV at +2, 0.02 eV at +1, 0.03 eV at 0, 0.03 eV at −1 and 0.03 eV at −2. With self-interaction taken out, the study in r²SCAN traps a hole 0.80 eV from the valence-band top, at a charge of +1. Methods can differ by half an eV or more on such a carrier, even on one structure.", "At a charge of +1 the defect can capture an electron from the conduction-band bottom, which frees 4.93 eV. The atoms then move, and give 0.58 eV to phonons, so the emission peaks at 4.35 eV. Of that relaxation, 0.13 eV is the correction for the cell's size, mostly for the ions' polarisation beyond it. The motion and its forces are only those within the cell. By the forces that set off that motion, the phonons' mean energy is 104 meV, and so the Huang–Rhys factor is 5.6. That makes the band 0.58 eV wide at half its height in the cold, and 0.59 eV at 300 K. The two states' parabolas cross 8.1 eV up, which is the classical barrier to capture without light. Any error in HSE06's gap passes into these energies. The atoms' path between the two charges isn't known, so the phonons' energy, the Huang–Rhys factor and the barrier can't be trusted. In our one test, HSE06 put the emission of C in GaN 0.6 eV too low.", "At a charge of −2 at least one starting structure didn't settle, or rearranged the whole cell, and is left out.", "HSE06 often makes so wide a gap too narrow, by a few tenths of an eV or, in the widest, by over 2 eV, so levels may lie further from one edge or both than is given, and one just inside the true gap may be missed.", "The functionals r²SCAN+rVV10, HSE06 and DD-RSH-CAM agree that this defect can turn positive (a donor level) or negative (an acceptor level), but not on its charges: in r²SCAN+rVV10 and HSE06 it is stable at a charge of +1, 0 and −1; in DD-RSH-CAM at +2, +1, 0, −1 and −2. A level counts here however deep it is, and needn't dope the crystal. Further charges may be stable in each. Of the levels that can be compared, (+1/0) differs most: r²SCAN+rVV10, HSE06 and DD-RSH-CAM put it 14%, 11% and 18% of the way up their gaps, and differ by 7% of the gap. These results aren't independent: each hybrid starts from r²SCAN+rVV10's structures and spins and tries no other charge, and r²SCAN+rVV10 takes HSE06's band edges."]}, "run_times": {"this_property": ["Our DFT code, r²SCAN single point, 2 runs (4 atoms): 3 s (324 k-points) and 7 s (1,350 k-points) on 4 vCPUs.", "Our DFT code, r²SCAN single point with band energies, 4 runs (4 atoms): from 2 s (720 k-points, bands at 4 k-points) to 4 s (324 k-points, bands at 140 k-points) on 4 vCPUs, summing to 12 s.", "Our DFT code, HSE06 single point with band energies (4 atoms, 192 k-points, bands at 6 k-points): 12 s on 16 vCPUs (AMD EPYC).", "Our DFT code, r²SCAN DFPT Γ-point phonons, permittivity and Born charges with their ground state (4 atoms, 324 k-points, further k-points of its own for the field's response): 8 s on 4 vCPUs (Intel Xeon 6975P-C).", "pydefect, finite-size charge corrections, 31 runs: 2 to 7 s each on 4 vCPUs, summing to 82 s.", "Its runs, timed or not, include those on the perfect crystal, and the semilocal search for the defect's structures."]}}